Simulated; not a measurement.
{"series": "Wet etching by HOCl, as an oxidant, with 3 further water molecules: Si–SiH₃, with H or SiH₃ on the centre", "what_changes": "the number of SiH₃ groups on the centre", "about": "These values are gathered from the members' own records, and the series may have further members that aren't given here. A pair of members is compared in the methods that have both. The methods disagree on it if two put it in opposite orders, each by more than any stated margin, and it's otherwise too close to tell if one is within that margin. Signs are counted likewise. A percentage is null where the mean size is within the margin. Agreement between methods doesn't show that they're right.", "quantities": [{"quantity": "the free-energy barrier at 25 °C, in kJ/mol, as the largest rise from the separate reactants, their complex or an intermediate", "methods_and_checks": ["Each cluster is a free molecule, whose name gives the bond that breaks after a dash, or as atoms 1 and 2 of its SMILES, and one step's rate isn't a film's etch rate. The functionals' values are def2-TZVPD single points by PySCF 2.15.1, in SMD water unless another continuum is named, on B3LYP-D4's structures, which a learned potential proposed, and with B3LYP-D4's vibrations. Any CCSD(T) is Psi4 1.11's DLPNO, with MP2's correction to the basis limit and ωB97M-V's solvation. The separate reactants are the cluster alone, and the etchant with its waters, each at 1 mol/L but for water, which is pure. Every method's barrier is along the path whose top is the lowest found by ωB97M-V, though it may start from a minimum beside that path, and every method's highest free energy is on that same path, which needn't be the lowest by the other methods. These calculations missed their check against measurements. ωB97M-V's barriers are 13 kJ/mol (17%) off on average for molecules in water, and order 49 of 53 clearly different pairs rightly, but its differences are about as far off as the measured ones are large. Against films' etch rates it's 27 kJ/mol (30%) off for Si, Ge and their compounds, and 44 (54%) too low for metals' oxides. It orders only 24 of 35 clear pairs of films rightly, and wrongly makes nitride faster than silica in dilute HF, and Ge slower than Si in H₂O₂.", "The products' complex is the lowest oxidised form that was found, which may lie further steps beyond the last saddle.", "The search sought only the transfer of the oxidant's O, and not of its Cl, which may be much faster."], "members": [{"member": "SiH₂(SiH₃)–SiH₃", "note": "Oxidation in one step.", "ωB97M-V": 113.8, "PBE0-D3(BJ)": 96.9, "r²SCAN-D4": 70.7, "LC-ωPBE-D3(BJ)": 131.5, "CCSD(T)": 118.2, "ωB97M-V in C-PCM": 124.2}, {"member": "SiH(SiH₃)₂–SiH₃", "note": "Oxidation in one step.", "ωB97M-V": 107.3, "PBE0-D3(BJ)": 91.4, "r²SCAN-D4": 67.0, "LC-ωPBE-D3(BJ)": 123.7, "CCSD(T)": 112.4, "ωB97M-V in C-PCM": 119.3}], "agreement": {"margin": 4.0, "all methods": {"on_each_member's_sign": {"agree": 2, "disagree": 0}, "on_each_pair's_order": {"agree": 0, "disagree": 0, "too_close_to_tell": 1}}, "PBE0-D3(BJ) against ωB97M-V": {"on_each_member's_sign": {"agree": 2, "disagree": 0}, "on_each_pair's_order": {"agree": 1, "disagree": 0}, "mean_difference": -16.4, "mean_absolute_difference_as_percent_of_the_mean_size": 14.8, "mean_absolute_difference_in_changes_between_members_as_percent_of_their_mean_size": 15.4}, "r²SCAN-D4 against ωB97M-V": {"on_each_member's_sign": {"agree": 2, "disagree": 0}, "on_each_pair's_order": {"agree": 0, "disagree": 0, "too_close_to_tell": 1}, "mean_difference": -41.7, "mean_absolute_difference_as_percent_of_the_mean_size": 37.7, "mean_absolute_difference_in_changes_between_members_as_percent_of_their_mean_size": 43.1}, "LC-ωPBE-D3(BJ) against ωB97M-V": {"on_each_member's_sign": {"agree": 2, "disagree": 0}, "on_each_pair's_order": {"agree": 1, "disagree": 0}, "mean_difference": 17.1, "mean_absolute_difference_as_percent_of_the_mean_size": 15.4, "mean_absolute_difference_in_changes_between_members_as_percent_of_their_mean_size": 20.0}, "CCSD(T) against ωB97M-V": {"on_each_member's_sign": {"agree": 2, "disagree": 0}, "on_each_pair's_order": {"agree": 1, "disagree": 0}, "mean_difference": 4.75, "mean_absolute_difference_as_percent_of_the_mean_size": 4.3, "mean_absolute_difference_in_changes_between_members_as_percent_of_their_mean_size": 10.8}, "ωB97M-V in C-PCM against ωB97M-V": {"on_each_member's_sign": {"agree": 2, "disagree": 0}, "on_each_pair's_order": {"agree": 1, "disagree": 0}, "mean_difference": 11.2, "mean_absolute_difference_as_percent_of_the_mean_size": 10.1, "mean_absolute_difference_in_changes_between_members_as_percent_of_their_mean_size": 24.6}}}, {"quantity": "the path's highest free energy above the separate reactants at 25 °C, in kJ/mol", "methods_and_checks": ["Each cluster is a free molecule, whose name gives the bond that breaks after a dash, or as atoms 1 and 2 of its SMILES, and one step's rate isn't a film's etch rate. The functionals' values are def2-TZVPD single points by PySCF 2.15.1, in SMD water unless another continuum is named, on B3LYP-D4's structures, which a learned potential proposed, and with B3LYP-D4's vibrations. Any CCSD(T) is Psi4 1.11's DLPNO, with MP2's correction to the basis limit and ωB97M-V's solvation. The separate reactants are the cluster alone, and the etchant with its waters, each at 1 mol/L but for water, which is pure. Every method's barrier is along the path whose top is the lowest found by ωB97M-V, though it may start from a minimum beside that path, and every method's highest free energy is on that same path, which needn't be the lowest by the other methods. These calculations missed their check against measurements. ωB97M-V's barriers are 13 kJ/mol (17%) off on average for molecules in water, and order 49 of 53 clearly different pairs rightly, but its differences are about as far off as the measured ones are large. Against films' etch rates it's 27 kJ/mol (30%) off for Si, Ge and their compounds, and 44 (54%) too low for metals' oxides. It orders only 24 of 35 clear pairs of films rightly, and wrongly makes nitride faster than silica in dilute HF, and Ge slower than Si in H₂O₂.", "The products' complex is the lowest oxidised form that was found, which may lie further steps beyond the last saddle.", "The search sought only the transfer of the oxidant's O, and not of its Cl, which may be much faster."], "members": [{"member": "SiH₂(SiH₃)–SiH₃", "ωB97M-V": 113.8, "PBE0-D3(BJ)": 96.9, "r²SCAN-D4": 70.7, "LC-ωPBE-D3(BJ)": 131.5, "CCSD(T)": 118.2, "ωB97M-V in C-PCM": 124.2}, {"member": "SiH(SiH₃)₂–SiH₃", "ωB97M-V": 107.3, "PBE0-D3(BJ)": 91.4, "r²SCAN-D4": 67.0, "LC-ωPBE-D3(BJ)": 123.7, "CCSD(T)": 112.4, "ωB97M-V in C-PCM": 119.3}], "agreement": {"margin": 4.0, "all methods": {"on_each_member's_sign": {"agree": 2, "disagree": 0}, "on_each_pair's_order": {"agree": 0, "disagree": 0, "too_close_to_tell": 1}}, "PBE0-D3(BJ) against ωB97M-V": {"on_each_member's_sign": {"agree": 2, "disagree": 0}, "on_each_pair's_order": {"agree": 1, "disagree": 0}, "mean_difference": -16.4, "mean_absolute_difference_as_percent_of_the_mean_size": 14.8, "mean_absolute_difference_in_changes_between_members_as_percent_of_their_mean_size": 15.4}, "r²SCAN-D4 against ωB97M-V": {"on_each_member's_sign": {"agree": 2, "disagree": 0}, "on_each_pair's_order": {"agree": 0, "disagree": 0, "too_close_to_tell": 1}, "mean_difference": -41.7, "mean_absolute_difference_as_percent_of_the_mean_size": 37.7, "mean_absolute_difference_in_changes_between_members_as_percent_of_their_mean_size": 43.1}, "LC-ωPBE-D3(BJ) against ωB97M-V": {"on_each_member's_sign": {"agree": 2, "disagree": 0}, "on_each_pair's_order": {"agree": 1, "disagree": 0}, "mean_difference": 17.1, "mean_absolute_difference_as_percent_of_the_mean_size": 15.4, "mean_absolute_difference_in_changes_between_members_as_percent_of_their_mean_size": 20.0}, "CCSD(T) against ωB97M-V": {"on_each_member's_sign": {"agree": 2, "disagree": 0}, "on_each_pair's_order": {"agree": 1, "disagree": 0}, "mean_difference": 4.75, "mean_absolute_difference_as_percent_of_the_mean_size": 4.3, "mean_absolute_difference_in_changes_between_members_as_percent_of_their_mean_size": 10.8}, "ωB97M-V in C-PCM against ωB97M-V": {"on_each_member's_sign": {"agree": 2, "disagree": 0}, "on_each_pair's_order": {"agree": 1, "disagree": 0}, "mean_difference": 11.2, "mean_absolute_difference_as_percent_of_the_mean_size": 10.1, "mean_absolute_difference_in_changes_between_members_as_percent_of_their_mean_size": 24.6}}}, {"quantity": "the free energy of the whole reaction with the neutral reagent, between separate molecules with no explicit water at 25 °C, in kJ/mol", "methods_and_checks": ["Each cluster is a free molecule, whose name gives the bond that breaks after a dash, or as atoms 1 and 2 of its SMILES, and one step's rate isn't a film's etch rate. The functionals' values are def2-TZVPD single points by PySCF 2.15.1, in SMD water unless another continuum is named, on B3LYP-D4's structures, which a learned potential proposed, and with B3LYP-D4's vibrations. Any CCSD(T) is Psi4 1.11's DLPNO, with MP2's correction to the basis limit and ωB97M-V's solvation. The separate reactants are the cluster alone, and the etchant with its waters, each at 1 mol/L but for water, which is pure.", "Against eight measured equilibria, ωB97M-V's net reactions are 28 kJ/mol (109%) too favourable for the four in which HF replaces a borate's OH, and 6 (47%) off on average for the rest."], "members": [{"member": "SiH₂(SiH₃)–SiH₃", "ωB97M-V": -405.2, "PBE0-D3(BJ)": -379.7, "r²SCAN-D4": -394.8, "LC-ωPBE-D3(BJ)": -398.3, "CCSD(T)": -408.0, "ωB97M-V in C-PCM": -410.0}, {"member": "SiH(SiH₃)₂–SiH₃", "ωB97M-V": -393.1, "PBE0-D3(BJ)": -368.1, "r²SCAN-D4": -383.0, "LC-ωPBE-D3(BJ)": -386.4, "CCSD(T)": -395.2, "ωB97M-V in C-PCM": -398.0}], "agreement": {"margin": 4.0, "all methods": {"on_each_member's_sign": {"agree": 2, "disagree": 0}, "on_each_pair's_order": {"agree": 1, "disagree": 0}}, "PBE0-D3(BJ) against ωB97M-V": {"on_each_member's_sign": {"agree": 2, "disagree": 0}, "on_each_pair's_order": {"agree": 1, "disagree": 0}, "mean_difference": 25.2, "mean_absolute_difference_as_percent_of_the_mean_size": 6.3, "mean_absolute_difference_in_changes_between_members_as_percent_of_their_mean_size": 4.1}, "r²SCAN-D4 against ωB97M-V": {"on_each_member's_sign": {"agree": 2, "disagree": 0}, "on_each_pair's_order": {"agree": 1, "disagree": 0}, "mean_difference": 10.2, "mean_absolute_difference_as_percent_of_the_mean_size": 2.6, "mean_absolute_difference_in_changes_between_members_as_percent_of_their_mean_size": 2.5}, "LC-ωPBE-D3(BJ) against ωB97M-V": {"on_each_member's_sign": {"agree": 2, "disagree": 0}, "on_each_pair's_order": {"agree": 1, "disagree": 0}, "mean_difference": 6.8, "mean_absolute_difference_as_percent_of_the_mean_size": 1.7, "mean_absolute_difference_in_changes_between_members_as_percent_of_their_mean_size": 1.7}, "CCSD(T) against ωB97M-V": {"on_each_member's_sign": {"agree": 2, "disagree": 0}, "on_each_pair's_order": {"agree": 1, "disagree": 0}, "mean_difference": -2.45, "mean_absolute_difference_as_percent_of_the_mean_size": 0.6, "mean_absolute_difference_in_changes_between_members_as_percent_of_their_mean_size": 5.8}, "ωB97M-V in C-PCM against ωB97M-V": {"on_each_member's_sign": {"agree": 2, "disagree": 0}, "on_each_pair's_order": {"agree": 1, "disagree": 0}, "mean_difference": -4.85, "mean_absolute_difference_as_percent_of_the_mean_size": 1.2, "mean_absolute_difference_in_changes_between_members_as_percent_of_their_mean_size": 0.8}}}]}